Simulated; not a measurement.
{"formula": "PdSnS4", "space_group": "P2/m", "property": "electric field gradients and quadrupole couplings", "method": {"name": "r²SCAN+rVV10", "program": "dft", "known_error": "In our tests on 74 crystals, 83 quadrupole couplings of various elements lay typically 10% from the measured ones, and within 25% four times in five, though small ones can be far off."}, "notes": ["The gradients are for atoms at rest. Vzz is the tensor's principal value of largest size. A coupling is the size of eQVzz/h, for the isotope's tabulated quadrupole moment Q (Stone, IAEA, INDC(NDS)-0833, 2021). A site's number counts its element's sites in the structure's order.", "Spin–orbit coupling is left out, which can move the gradients at and beside Sn. In our tests it moved some heavy elements' by next to nothing, and Bi's in Bi₂Se₃ by over half."], "caution": "The crystal's structure or ground state is in some doubt; see the notes after the results.", "values": {"sites": {"Pd": {"Vzz_1e21_V_per_m2": null}, "Sn": {"Vzz_1e21_V_per_m2": 4.03, "asymmetry": 0.63}, "S1": {"Vzz_1e21_V_per_m2": 7.8, "asymmetry": 0.65, "Vzz_axis": "at 13° to its shortest bond (to Pd)", "isotope": "33S", "quadrupole_coupling_size_MHz": 13.1, "highest_NQR_line_MHz": 6.99}, "S2": {"Vzz_1e21_V_per_m2": -8.48, "asymmetry": 0.13, "Vzz_axis": "at 77° to its shortest bond (to Pd)", "isotope": "33S", "quadrupole_coupling_size_MHz": 14.2, "highest_NQR_line_MHz": 7.14}}}, "structure": {"cell": {"a": 6.178, "b": 3.593, "c": 6.079, "beta": 108.07}, "sites": [["Pd", "1a", 0, 0, 0], ["Sn", "1e", 0.5, 0.5, 0], ["S", "2m", 0.2414, 0, 0.7563], ["S", "2n", 0.2165, 0.5, 0.2279]], "relaxed_in": "r²SCAN+rVV10", "starting_structure": "a calculated one from the Alexandria database"}, "ground_state": {"method": "r²SCAN+rVV10", "program": "dft", "energy_above_hull_meV_per_atom": 54, "magnetic_order": "none"}, "notes_on_the_results": {"notes": ["In 10²¹ V/m², Vzz comes out as −1.39 (asymmetry 0.51) at Pd. That isn't given as a value, since it's what is left of large parts that cancel, on which our codes have disagreed.", "By Löwdin's projections, S1's p orbital along the axis of Vzz holds 1.42 electrons, and the two across it 1.55 each on average; S2's p orbital along the axis of Vzz holds 1.58 electrons, and the two across it 1.43 each on average. These counts move charge from anions to cations, so they compare only between sites with like neighbours, and to about 0.03 electron. In our tests an imbalance of under 0.2 electron followed the gradient poorly.", "The remaining notes are on the crystal's structure and ground state.", "In r²SCAN+rVV10, a gap as narrow as this crystal's is often half the real one, or less."]}, "run_times": {"this_property": ["r²SCAN+rVV10 single point with electric field gradients (6 atoms, 300 k-points): 9 s on 4 vCPUs (AMD EPYC).", "r²SCAN+rVV10 single point (6 atoms, 300 k-points): 9 s on 4 vCPUs (AMD EPYC).", "Together these used 72 vCPU-seconds."]}}